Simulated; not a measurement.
{"formula": "DyAu2Si2", "space_group": "I4/mmm", "property": "Mössbauer parameters", "of": {"nucleus": "197Au"}, "method": {"name": "r²SCAN", "program": "our DFT code", "known_error": "Those of linear gold(I) were 11 to 38% too small, and those of square-planar gold(III) up to 1.9 mm/s off, most of all where the measured one is near zero."}, "notes": ["Spin–orbit coupling is left out, which can move the gradients at and beside Au. In our tests it moved some heavy elements' by next to nothing, and Bi's in Bi₂Se₃ by over half.", "The remaining notes are on the crystal's structure and ground state.", "Dy is calculated as trivalent, with its 4f electrons held in the core, so their moment and levels are left out. Its PAW file is pslibrary's, regenerated with an added f projector that was set by agreement with VASP.", "The ground state's values with spin–orbit coupling are our DFT code's without it, plus the changes that VASP finds in r²SCAN, since our DFT code can't add it with our PAW files that hold 4f electrons in the core."], "values": {"sites": {"Au": {"isomer_shift_mm_per_s": null, "quadrupole_splitting_mm_per_s": -1.28, "Vzz_1e21_V_per_m2": -12.1, "asymmetry": 0, "Vzz_axis": "along c"}}}, "structure": {"cell": {"a": 4.24, "c": 10.166}, "sites": [["Dy", "2a", 0, 0, 0], ["Au", "4d", 0, 0.5, 0.25], ["Si", "4e", 0, 0, 0.3876]], "relaxed_in": "r²SCAN", "starting_structure": "a measured one from the Crystallography Open Database"}, "ground_state": {"method": "r²SCAN", "program": "our DFT code", "energy_above_hull_meV_per_atom": 7, "magnetic_order_without_4f_moments": "none"}, "notes_on_the_results": {"notes": ["The parameters are for atoms at rest. Velocities are for the γ ray of 77.3 keV. The splitting has the sign of eQVzz, for the ground level's tabulated quadrupole moment Q of +547 mb (Stone, IAEA, INDC(NDS)-0833, 2021).", "At Au the isomer shift comes out as +2.09 mm/s.", "By Löwdin's projections in our DFT code, Au's d orbitals hold 9.58 electrons, and dxy + dx²−y² − (dxz + dyz)/2 − dz² is +0.03, with z along the axis of Vzz. These counts move charge from anions to cations, so they compare only between sites with like neighbours, and to about 0.03 electron. A positive imbalance makes Vzz more positive, but uneven p orbitals, which aren't counted, often outweigh it.", "The isomer shift is against a source in Pt, from the density at the nucleus by a straight line that is fitted to the measured shifts of 12 sites. It misses those by nearly a fifth of their range, so the shift isn't given as a value. Any hyperfine field from the 4f moments of Dy is left out."]}, "run_times": {"this_property": ["Our DFT code, r²SCAN single point with electric field gradients (5 atoms, 4,608 k-points): 30 s on 4 vCPUs (Intel Xeon).", "Our DFT code, r²SCAN single point with electric field gradients on a coarser k-mesh as a check (5 atoms, 2,025 k-points): 28 s on 4 vCPUs (Intel Xeon).", "Our DFT code, r²SCAN single point (5 atoms, 972 k-points): 8 s on 4 vCPUs (AMD EPYC).", "Together these used 4.4 vCPU-minutes."]}}